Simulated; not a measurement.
{"series": "Ions by the loss of L from AlL (L neutral), in the gas", "what_changes": "the ligand L", "about": "These values are gathered from the members' own records, and the series may have further members that aren't given here. A pair of members is compared in the methods that have both. The methods disagree on it if two put it in opposite orders, each by more than any stated margin, and it's otherwise too close to tell if one is within that margin. Signs are counted likewise. A percentage is null where the mean size is within the margin. Agreement between methods doesn't show that they're right.", "quantities": [{"quantity": "the threshold at 0 K of dissociative ionisation, in eV", "methods_and_checks": ["A threshold is the least energy that an electron has to bring for the parts at rest, with no barrier or resonance calculated, and a negative one means that the step gives out energy. Single points in PySCF, in a triple-zeta basis with diffuse functions (quadruple zeta for CCSD(T)), on ωB97X-D3(BJ) structures, with a shared spin–orbit shift and, unless the value is vertical, zero-point energy. A member may never have been made. Each ion has the lowest form that any start reached. Other isomers weren't searched for, and may lie lower. The check that follows covers only the members that are marked as within it. On 16 measured thresholds of dissociative ionisation (of halomethanes, three hydrides and three carbonyls), ωB97M-V is off by a mean of 0.25 eV (2.1%), which passes the limit of 3% that was set beforehand, as do its trends."], "members": [{"member": "e⁻ + Al(PH3) → Al⁺ + PH3 + 2 e⁻ (L = PH3, phosphine)", "ωB97M-V": 5.89, "PBE0-D3(BJ)": 6.53, "r²SCAN-D4": 6.62, "B2GP-PLYP-D3(BJ)": 6.19, "CCSD(T)": 6.23}, {"member": "e⁻ + Al(AsH3) → Al⁺ + AsH3 + 2 e⁻ (L = AsH3, arsine)", "ωB97M-V": 5.81, "PBE0-D3(BJ)": 6.43, "r²SCAN-D4": 6.49, "B2GP-PLYP-D3(BJ)": 6.12, "CCSD(T)": 6.14}, {"member": "e⁻ + Al(NH3) → Al⁺ + NH3 + 2 e⁻ (L = NH3, ammine)", "note": "Al(NH3) keeps 1 imaginary mode, of up to 103i cm⁻¹, which pushing the atoms that way didn't remove.", "ωB97M-V": 6.11, "PBE0-D3(BJ)": 6.66, "r²SCAN-D4": 6.72, "B2GP-PLYP-D3(BJ)": 6.35, "CCSD(T)": 6.45}, {"member": "e⁻ + Al(NMe3) → Al⁺ + NMe3 + 2 e⁻ (L = NMe3, trimethylamine)", "note": "ωB97M-V is 0.40 eV from CCSD(T) for this value, so the main value is unsure.", "ωB97M-V": 6.22, "PBE0-D3(BJ)": 6.8, "r²SCAN-D4": 6.86, "B2GP-PLYP-D3(BJ)": 6.53, "CCSD(T)": 6.63}, {"member": "e⁻ + Al(NEtMe2) → Al⁺ + NEtMe2 + 2 e⁻ (L = NEtMe2, ethyldimethylamine)", "note": "ωB97M-V is 0.39 eV from CCSD(T) for this value, so the main value is unsure.", "ωB97M-V": 6.24, "PBE0-D3(BJ)": 6.83, "r²SCAN-D4": 6.88, "B2GP-PLYP-D3(BJ)": 6.55, "CCSD(T)": 6.63}, {"member": "e⁻ + Al(OH2) → Al⁺ + H2O + 2 e⁻ (L = OH2, aqua)", "note": "Al(OH2) keeps 1 imaginary mode, of up to 121i cm⁻¹, which pushing the atoms that way didn't remove.", "ωB97M-V": 5.97, "PBE0-D3(BJ)": 6.46, "r²SCAN-D4": 6.52, "B2GP-PLYP-D3(BJ)": 6.18, "CCSD(T)": 6.28}], "agreement": {"margin": 0.05, "all methods": {"on_each_member's_sign": {"agree": 6, "disagree": 0}, "on_each_pair's_order": {"agree": 12, "disagree": 1, "too_close_to_tell": 2}}, "PBE0-D3(BJ) against ωB97M-V": {"on_each_member's_sign": {"agree": 6, "disagree": 0}, "on_each_pair's_order": {"agree": 12, "disagree": 1, "too_close_to_tell": 2}, "mean_difference": 0.578, "mean_absolute_difference_as_percent_of_the_mean_size": 9.6, "mean_absolute_difference_in_changes_between_members_as_percent_of_their_mean_size": 29.6}, "r²SCAN-D4 against ωB97M-V": {"on_each_member's_sign": {"agree": 6, "disagree": 0}, "on_each_pair's_order": {"agree": 12, "disagree": 1, "too_close_to_tell": 2}, "mean_difference": 0.642, "mean_absolute_difference_as_percent_of_the_mean_size": 10.6, "mean_absolute_difference_in_changes_between_members_as_percent_of_their_mean_size": 33.8}, "B2GP-PLYP-D3(BJ) against ωB97M-V": {"on_each_member's_sign": {"agree": 6, "disagree": 0}, "on_each_pair's_order": {"agree": 13, "disagree": 0, "too_close_to_tell": 2}, "mean_difference": 0.28, "mean_absolute_difference_as_percent_of_the_mean_size": 4.6, "mean_absolute_difference_in_changes_between_members_as_percent_of_their_mean_size": 22.0}, "CCSD(T) against ωB97M-V": {"on_each_member's_sign": {"agree": 6, "disagree": 0}, "on_each_pair's_order": {"agree": 13, "disagree": 0, "too_close_to_tell": 2}, "mean_difference": 0.353, "mean_absolute_difference_as_percent_of_the_mean_size": 5.8, "mean_absolute_difference_in_changes_between_members_as_percent_of_their_mean_size": 20.7}}}, {"quantity": "the threshold at 0 K of dissociative attachment, with the electron on what remains, in eV", "methods_and_checks": ["A threshold is the least energy that an electron has to bring for the parts at rest, with no barrier or resonance calculated, and a negative one means that the step gives out energy. Single points in PySCF, in a triple-zeta basis with diffuse functions (quadruple zeta for CCSD(T)), on ωB97X-D3(BJ) structures, with a shared spin–orbit shift and, unless the value is vertical, zero-point energy. A member may never have been made. Each ion has the lowest form that any start reached. Other isomers weren't searched for, and may lie lower. Thresholds of attachment aren't checked against measurements."], "members": [{"member": "e⁻ + Al(PH3) → Al⁻ + PH3 (L = PH3, phosphine)", "ωB97M-V": -0.08, "PBE0-D3(BJ)": -0.06, "r²SCAN-D4": -0.13, "B2GP-PLYP-D3(BJ)": 0.01, "CCSD(T)": -0.17}, {"member": "e⁻ + Al(AsH3) → Al⁻ + AsH3 (L = AsH3, arsine)", "ωB97M-V": -0.17, "PBE0-D3(BJ)": -0.16, "r²SCAN-D4": -0.26, "B2GP-PLYP-D3(BJ)": -0.06, "CCSD(T)": -0.26}, {"member": "e⁻ + Al(NH3) → Al⁻ + NH3 (L = NH3, ammine)", "note": "Al(NH3) keeps 1 imaginary mode, of up to 103i cm⁻¹, which pushing the atoms that way didn't remove.", "ωB97M-V": 0.13, "PBE0-D3(BJ)": 0.07, "r²SCAN-D4": -0.02, "B2GP-PLYP-D3(BJ)": 0.17, "CCSD(T)": 0.05}, {"member": "e⁻ + Al(NMe3) → Al⁻ + NMe3 (L = NMe3, trimethylamine)", "ωB97M-V": 0.24, "PBE0-D3(BJ)": 0.21, "r²SCAN-D4": 0.11, "B2GP-PLYP-D3(BJ)": 0.34, "CCSD(T)": 0.23}, {"member": "e⁻ + Al(NEtMe2) → Al⁻ + NEtMe2 (L = NEtMe2, ethyldimethylamine)", "ωB97M-V": 0.26, "PBE0-D3(BJ)": 0.24, "r²SCAN-D4": 0.13, "B2GP-PLYP-D3(BJ)": 0.36, "CCSD(T)": 0.23}, {"member": "e⁻ + Al(OH2) → Al⁻ + H2O (L = OH2, aqua)", "note": "Al(OH2) keeps 1 imaginary mode, of up to 121i cm⁻¹, which pushing the atoms that way didn't remove.", "ωB97M-V": -0.01, "PBE0-D3(BJ)": -0.13, "r²SCAN-D4": -0.22, "B2GP-PLYP-D3(BJ)": 0.0, "CCSD(T)": -0.12}], "agreement": {"margin": 0.05, "all methods": {"on_each_member's_sign": {"agree": 3, "disagree": 0, "too_close_to_tell": 3}, "on_each_pair's_order": {"agree": 12, "disagree": 1, "too_close_to_tell": 2}}, "PBE0-D3(BJ) against ωB97M-V": {"on_each_member's_sign": {"agree": 5, "disagree": 0, "too_close_to_tell": 1}, "on_each_pair's_order": {"agree": 12, "disagree": 1, "too_close_to_tell": 2}, "mean_difference": -0.0333, "mean_absolute_difference_as_percent_of_the_mean_size": 29.2, "mean_absolute_difference_in_changes_between_members_as_percent_of_their_mean_size": 28.3}, "r²SCAN-D4 against ωB97M-V": {"on_each_member's_sign": {"agree": 4, "disagree": 0, "too_close_to_tell": 2}, "on_each_pair's_order": {"agree": 12, "disagree": 1, "too_close_to_tell": 2}, "mean_difference": -0.127, "mean_absolute_difference_as_percent_of_the_mean_size": 85.4, "mean_absolute_difference_in_changes_between_members_as_percent_of_their_mean_size": 30.2}, "B2GP-PLYP-D3(BJ) against ωB97M-V": {"on_each_member's_sign": {"agree": 4, "disagree": 0, "too_close_to_tell": 2}, "on_each_pair's_order": {"agree": 13, "disagree": 0, "too_close_to_tell": 2}, "mean_difference": 0.075, "mean_absolute_difference_as_percent_of_the_mean_size": 50.6, "mean_absolute_difference_in_changes_between_members_as_percent_of_their_mean_size": 21.2}, "CCSD(T) against ωB97M-V": {"on_each_member's_sign": {"agree": 4, "disagree": 0, "too_close_to_tell": 2}, "on_each_pair's_order": {"agree": 13, "disagree": 0, "too_close_to_tell": 2}, "mean_difference": -0.0683, "mean_absolute_difference_as_percent_of_the_mean_size": 46.1, "mean_absolute_difference_in_changes_between_members_as_percent_of_their_mean_size": 21.2}}}]}